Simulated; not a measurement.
{"material": "ZrO2 with Ga on 6.25% of the cation sites and compensating vacancies on 1.56% of the O sites, as a (111) film at +1% biaxial strain", "series": ["Fluorite oxides with 2 Ga on cation sites and 1 anion vacancy, in a cell of 32 formula units, as a (111) film at +1% strain: the host changes", "ZrO2 with 2 X on cation sites and 1 anion vacancy, in a cell of 32 formula units, as a (111) film at +1% strain: the element X changes", "ZrO2 with 2 Ga on cation sites and 1 anion vacancy, in a cell of 32 formula units, as a (111) film: the strain changes"], "method": "Plane-wave PAW DFT in our DFT code, with static nuclei, in a neutral periodic cell of 32 formula units, Zr30Ga2O63. Structures were searched with the learned potential PET-MAD, which also proposed the steps, and relaxed on r²SCAN+rVV10's forces at the k-point (¼, ¼, ¼). Values in r²SCAN, PBEsol and LDA are each relaxed again in that functional, on its own lattice, and HSE06's are single points on the r²SCAN+rVV10 structures. Energies, gaps and charges are taken on four k-points that include Γ, after a search for lower electronic states, which also tries spin in the main method, and in the others if the gap is narrow. A gap is between the last filled and the first empty level there, a defect's included. The smooth cutoff is centred at 570 eV, or 510 eV in HSE06. The film is a bulk cell with no surfaces, whose plane is held at this strain from the same composition's stress-free polar phase (positive is tensile). It can stretch and shear out of that plane. The polar phase's long axis is a, its polar and spacer layers alternate along b, and its polar axis is c. Space groups are those of the pure oxides. Each phase was tested for a plateau by relaxing its atoms further, towards 0.001 eV/Å, and then its cell if they moved, and any fall of over 0.5 meV per formula unit was kept. The cations are in one fixed quasi-random arrangement. Coordinations are Hoppe's effective ones, with their weighted bond lengths. PET-MAD tried each compensating vacancy or guest anion on each site in turn, separately in each stress-free phase. The search for the tetragonal phase leans against forms in which Hf and Zr lose their eighth bond, and of two searches for a sevenfold phase, one that keeps it whole is preferred to one that half collapses. Each rival phase is clamped to the same plane, in the lowest of the orientations that fit it best. The polar phase has the film's named orientation, and is listed again in its own lowest one, which is the fair match for its rivals. Lattices are in the first one's axes. The orientations that are tried follow the pure phase's shape and symmetry, so with dopants or vacancies an untried one can lie lower. The other methods keep the main one's orientations, which needn't be their lowest, as the functionals differ in how far they favour a denser one. A phase that wasn't found may last in an orientation that fits less well. Two cells' levels are lined up by the mean electrostatic potential at their O atoms. There is no vibrational, surface or interface energy.", "known_errors": ["The checks against measurements give mean differences, for r²SCAN+rVV10 unless another method is named. Our marks were set beforehand. A value's is in brackets, and changes between compositions or stresses have to be within 50% of their size, with 80% going the right way.", "The polar phase's lattice constants, against measured ones of HfO2 with Ce, Y or Zr and of ZrO2: 0.6% off on 16 values (mark 1%). This met our marks.", "The HSE06 gap, against a film of Hf0.5Zr0.5O2: 6% too high on 1 value (mark 10%). This met our marks.", "The tetragonal phase's energy over the monoclinic's at 0 K, against the heats of that change in hot HfO2 and ZrO2: 28% too high on 2 values (mark 30%); the change is 98% off. This missed our marks.", "Whether the dopants with which one lab found a high remanent polarisation (Y, La, Sr, Ba, Nd, Sm and Er) favour polar over monoclinic HfO2, at 6.25%, more than those with a low one (Al, Ga, In, Mg, Co and Ni): 42 of 42 pairs go the right way. This met our marks. The order within either group wasn't tested.", "Which way HfO2's phases move with more Y, Sr, Ba, Mg or Ce, against experiment: 5 of 6 go the right way. This met our marks. The wrong one is Mg's.", "Other dopants weren't checked, nor the effects of vacancies or strain.", "VASP's r²SCAN+rVV10 differs by 6% on 23 energies (of 36 meV per formula unit on average).", "In undoped crystals, on 33 energies (of 47 meV per formula unit on average), the differences from the RPA are 6% for r²SCAN+rVV10, 33% for r²SCAN, 13% for PBEsol, 35% for LDA and 50% for HSE06.", "A doped cell's stress-free phases are searched twice, the second time harder. So a lower form may remain.", "Another quasi-random arrangement of the dopants changed 84 energies between phases by 24% on average, and 28 meV per formula unit at most."], "energy_over_the_polar_phase_meV_per_formula_unit": {"monoclinic (P2₁/c)": {"r²SCAN+rVV10": 35.3, "r²SCAN": 34.2, "PBEsol": 27.9, "LDA": 33.6, "HSE06": 37.4, "methods_agree_on_the_sign": "yes"}, "antipolar orthorhombic (Pbca)": {"r²SCAN+rVV10": 6.7, "r²SCAN": 11.6, "PBEsol": 7.0, "LDA": 4.6, "HSE06": 14.4, "methods_agree_on_the_sign": "yes"}, "tetragonal (P4₂/nmc)": {"r²SCAN+rVV10": 0.2, "methods_agree_on_the_sign": "no"}, "best-oriented polar": {"r²SCAN+rVV10": 0.0, "r²SCAN": 0.0, "PBEsol": 0.0, "LDA": 0.0, "HSE06": 0.0, "methods_agree_on_the_sign": "too close to tell"}}, "lowest_of_these": {"r²SCAN+rVV10": "polar or best-oriented polar or tetragonal (within 2 meV)", "r²SCAN": "polar or best-oriented polar (within 2 meV)", "PBEsol": "polar or best-oriented polar or tetragonal (within 2 meV)", "LDA": "tetragonal", "HSE06": "polar or best-oriented polar (within 2 meV)"}, "changes": {"from": "ZrO2 with Ga on 6.25% of the cation sites and compensating vacancies on 1.56% of the O sites, as a (111) film at 0% biaxial strain", "the monoclinic (P2₁/c) phase's energy over that of the polar phase in the film's named orientation, in meV per formula unit": {"methods_agree_on_the_sign": "yes", "note": "In the other case a cell that this rests on has partly collapsed towards another phase or variant."}, "the antipolar orthorhombic (Pbca) phase's energy over that of the polar phase in the film's named orientation, in meV per formula unit": {"r²SCAN+rVV10": 3.2, "LDA": 2.5, "HSE06": 3.4, "methods_agree_on_the_sign": "yes"}, "the tetragonal (P4₂/nmc) phase's energy over that of the polar phase in the film's named orientation, in meV per formula unit": {"methods_agree_on_the_sign": "yes"}, "the best-oriented polar phase's energy over that of the polar phase in the film's named orientation, in meV per formula unit": {"r²SCAN+rVV10": 0.0, "r²SCAN": 0.0, "PBEsol": 0.0, "LDA": 0.0, "HSE06": 0.0, "methods_agree_on_the_sign": "too close to tell"}, "the polar phase's gap, in eV": {"r²SCAN+rVV10": -0.05, "r²SCAN": -0.04, "PBEsol": -0.04, "LDA": -0.05, "HSE06": -0.04, "methods_agree_on_the_sign": "yes"}, "the polar phase's last filled and first empty levels, in eV": {"HSE06": [-0.01, -0.06]}}, "phases": {"polar orthorhombic (Pca2₁)": {"search": "PET-MAD relaxed 17 starts, of which 17 kept this phase, and r²SCAN+rVV10 refined 1.", "r²SCAN+rVV10": {"a_b_c_A": [5.289, 5.064, 5.086], "angles_deg": [90.9, 90.7, 90.7], "volume_per_cation_site_A3": 34.04, "by_element": {"Ga": {"coordination": 4.9, "bond_A": 1.965, "bader_charge_e": 2.0}, "Zr": {"coordination": 6.5, "bond_A": 2.142, "bader_charge_e": 2.69}, "O": {"bond_A": 2.131, "bader_charge_e": -1.34}}, "mean_anion_shifts_from_fluorite_A": {"tetragonal_along_a": 0.358, "polar_along_c": 0.233, "antipolar_along_c": 0.237}, "mean_stress_in_the_plane_GPa": 2.5, "rms_shift_from_the_pure_phase_A": 0.15}, "r²SCAN": {"a_b_c_A": [5.308, 5.074, 5.099], "angles_deg": [90.9, 90.7, 90.7]}, "PBEsol": {"a_b_c_A": [5.274, 5.053, 5.075], "angles_deg": [90.9, 90.8, 90.7]}, "LDA": {"a_b_c_A": [5.223, 5.02, 5.035], "angles_deg": [90.9, 90.8, 90.7]}, "gap_eV": {"r²SCAN+rVV10": 3.98, "r²SCAN": 4.01, "PBEsol": 3.54, "LDA": 3.55, "HSE06": 5.1}, "lowest_sites_found": [{"what": "anion vacancy", "bonded_sites": ["Ga", "Zr", "Zr"], "nearest_dopant_A": 2.2}]}, "monoclinic (P2₁/c)": {"search": "PET-MAD relaxed 20 starts, of which 4 kept this phase, and r²SCAN+rVV10 refined 3.", "r²SCAN+rVV10": {"a_b_c_A": [5.11, 5.282, 4.951], "angles_deg": [89.9, 94.4, 90.3], "volume_per_cation_site_A3": 33.31, "by_element": {"Ga": {"coordination": 5.1, "bond_A": 1.985, "bader_charge_e": 1.99}, "Zr": {"coordination": 6.6, "bond_A": 2.131, "bader_charge_e": 2.67}, "O": {"bond_A": 2.118, "bader_charge_e": -1.34}}, "mean_stress_in_the_plane_GPa": -4.5}, "r²SCAN": {"a_b_c_A": [5.133, 5.291, 4.961], "angles_deg": [90.0, 94.4, 90.2]}, "PBEsol": {"a_b_c_A": [5.1, 5.276, 4.935], "angles_deg": [89.9, 94.5, 90.2]}, "LDA": {"a_b_c_A": [5.048, 5.24, 4.9], "angles_deg": [89.9, 94.5, 90.2]}, "gap_eV": {"r²SCAN+rVV10": 4.0, "r²SCAN": 4.1, "PBEsol": 3.56, "LDA": 3.52, "HSE06": 5.14}, "last_filled_and_first_empty_levels'_shifts_from_the_polar_phase_eV": {"HSE06": [-0.13, -0.09]}, "lowest_sites_found": [{"what": "anion vacancy", "bonded_sites": ["Ga", "Zr", "Zr"]}]}, "antipolar orthorhombic (Pbca)": {"search": "PET-MAD relaxed 22 starts, of which 22 kept this phase, and r²SCAN+rVV10 refined 4.", "r²SCAN+rVV10": {"a_b_c_A": [5.262, 5.045, 5.102], "angles_deg": [90.9, 90.9, 91.2], "volume_per_cation_site_A3": 33.84, "by_element": {"Ga": {"coordination": 4.9, "bond_A": 1.973, "bader_charge_e": 2.0}, "Zr": {"coordination": 6.7, "bond_A": 2.151, "bader_charge_e": 2.69}, "O": {"coordination": 3.4, "bond_A": 2.137, "bader_charge_e": -1.34}}, "mean_stress_in_the_plane_GPa": 3.6}, "r²SCAN": {"a_b_c_A": [5.273, 5.059, 5.116], "angles_deg": [90.9, 91.0, 91.3]}, "PBEsol": {"a_b_c_A": [5.25, 5.034, 5.091], "angles_deg": [90.9, 90.8, 91.2]}, "LDA": {"a_b_c_A": [5.209, 4.998, 5.05], "angles_deg": [91.0, 90.8, 91.1]}, "gap_eV": {"r²SCAN+rVV10": 4.14, "r²SCAN": 4.16, "PBEsol": 3.61, "LDA": 3.63, "HSE06": 5.27}, "last_filled_and_first_empty_levels'_shifts_from_the_polar_phase_eV": {"HSE06": [-0.05, 0.13]}, "lowest_sites_found": [{"what": "anion vacancy", "bonded_sites": ["Ga", "Zr", "Zr"], "nearest_dopant_A": 2.2}]}, "tetragonal (P4₂/nmc)": {"search": "PET-MAD relaxed 19 starts, of which 19 kept this phase, and r²SCAN+rVV10 refined 3.", "r²SCAN+rVV10": {"a_b_c_A": [5.222, 5.085, 5.09], "angles_deg": [90.6, 91.5, 91.2], "volume_per_cation_site_A3": 33.77, "by_element": {"Ga": {"coordination": 4.0, "bond_A": 1.898, "bader_charge_e": 1.98}, "Zr": {"coordination": 6.4, "bond_A": 2.144, "bader_charge_e": 2.69}, "O": {"coordination": 3.1, "bond_A": 2.126, "bader_charge_e": -1.34}}, "mean_stress_in_the_plane_GPa": 2.6, "rms_shift_from_the_pure_phase_A": 0.16, "share_of_Hf_and_Zr_with_eight_bonds_of_those_that_vacancies_allow": 0.91}, "r²SCAN": {"a_b_c_A": [5.243, 5.097, 5.099], "angles_deg": [90.7, 91.5, 91.2]}, "PBEsol": {"a_b_c_A": [5.202, 5.076, 5.08], "angles_deg": [90.6, 91.5, 91.3]}, "LDA": {"a_b_c_A": [5.143, 5.038, 5.048], "angles_deg": [90.6, 91.6, 91.4]}, "gap_eV": {"r²SCAN+rVV10": 4.4, "r²SCAN": 4.42, "PBEsol": 3.95, "LDA": 3.98, "HSE06": 5.51}, "last_filled_and_first_empty_levels'_shifts_from_the_polar_phase_eV": {"HSE06": [-0.15, 0.27]}, "lowest_sites_found": [{"what": "anion vacancy", "bonded_sites": ["Ga", "Zr", "Zr", "Zr"], "nearest_dopant_A": 2.4}]}, "best-oriented polar": {"search": "PET-MAD relaxed 22 starts, of which 22 kept this phase, and r²SCAN+rVV10 refined 4.", "r²SCAN+rVV10": {"a_b_c_A": [5.289, 5.064, 5.086], "angles_deg": [90.9, 90.7, 90.7], "volume_per_cation_site_A3": 34.04, "by_element": {"Ga": {"coordination": 4.9, "bond_A": 1.965, "bader_charge_e": 2.0}, "Zr": {"coordination": 6.5, "bond_A": 2.142, "bader_charge_e": 2.69}, "O": {"bond_A": 2.131, "bader_charge_e": -1.34}}, "mean_stress_in_the_plane_GPa": 2.5}, "r²SCAN": {"a_b_c_A": [5.308, 5.074, 5.099], "angles_deg": [90.9, 90.7, 90.7]}, "PBEsol": {"a_b_c_A": [5.274, 5.053, 5.075], "angles_deg": [90.9, 90.8, 90.7]}, "LDA": {"a_b_c_A": [5.223, 5.02, 5.035], "angles_deg": [90.9, 90.8, 90.7]}, "gap_eV": {"r²SCAN+rVV10": 3.98, "r²SCAN": 4.01, "PBEsol": 3.54, "LDA": 3.55, "HSE06": 5.1}, "last_filled_and_first_empty_levels'_shifts_from_the_polar_phase_eV": {"HSE06": [0.0, 0.0]}}, "non-polar orthorhombic (Pbcn)": {"not_found": "It wasn't found without stress, so it wasn't tried as a film."}}, "r²SCAN+rVV10_structure_of_the_polar_phase": {"cell_A": [[10.577, -0.075, -0.086], [-0.051, 10.127, -0.086], [-0.051, -0.075, 10.172]], "fractional_positions": {"Ga": "0.0026 0.0060 0.0093; 0.2249 0.4916 0.2655", "Zr": "0.0129 0.0084 0.5009; 0.9873 0.2391 0.2468; 0.9848 0.2374 0.7592; 0.0223 0.5088 0.0056; 0.0109 0.5064 0.5022; 0.9960 0.7469 0.2516; 0.9841 0.7460 0.7511; 0.2342 0.0077 0.2455; 0.2408 0.0133 0.7399; 0.2621 0.2482 0.0103; 0.2645 0.2432 0.4971; 0.2326 0.5072 0.7463; 0.2747 0.7244 0.0162; 0.2606 0.7349 0.4900; 0.5097 0.0100 0.9968; 0.5144 0.0088 0.4961; 0.4861 0.2479 0.2500; 0.4834 0.2474 0.7514; 0.5232 0.5099 0.9949; 0.5129 0.5090 0.4953; 0.4918 0.7449 0.2527; 0.4789 0.7433 0.7457; 0.7350 0.0084 0.2443; 0.7316 0.0075 0.7485; 0.7620 0.2441 0.9980; 0.7657 0.2422 0.4988; 0.7404 0.5059 0.2492; 0.7357 0.5112 0.7454; 0.7706 0.7480 0.9991; 0.7634 0.7422 0.4963", "O": "0.1376 0.1445 0.1317; 0.1132 0.1383 0.3782; 0.1384 0.1457 0.6294; 0.1038 0.0995 0.8828; 0.0707 0.4016 0.1761; 0.1802 0.4060 0.4294; 0.0647 0.4060 0.6789; 0.1798 0.4020 0.9184; 0.1570 0.6228 0.1388; 0.1073 0.6383 0.3808; 0.1344 0.6422 0.6287; 0.1196 0.6564 0.8856; 0.0849 0.8921 0.1359; 0.1713 0.8963 0.4064; 0.0734 0.9057 0.6737; 0.3868 0.1125 0.1251; 0.3633 0.1038 0.3751; 0.3852 0.1076 0.6251; 0.3534 0.1154 0.8761; 0.3197 0.3526 0.1819; 0.4330 0.3373 0.4300; 0.3181 0.3447 0.6748; 0.4326 0.3435 0.9293; 0.4098 0.6237 0.1127; 0.3575 0.5996 0.3614; 0.3830 0.6085 0.6183; 0.3672 0.6039 0.8716; 0.3271 0.8479 0.1740; 0.4276 0.8383 0.4258; 0.3143 0.8443 0.6660; 0.3983 0.8584 0.9119; 0.6363 0.1426 0.1230; 0.6140 0.1413 0.3726; 0.6359 0.1423 0.6236; 0.6040 0.1407 0.8741; 0.5725 0.4074 0.1726; 0.6809 0.4064 0.4256; 0.5667 0.4106 0.6755; 0.6856 0.4094 0.9204; 0.6529 0.6398 0.1237; 0.6140 0.6388 0.3729; 0.6335 0.6444 0.6218; 0.6141 0.6486 0.8722; 0.5711 0.9046 0.1657; 0.6754 0.9032 0.4178; 0.5641 0.9068 0.6722; 0.6733 0.9061 0.9230; 0.8889 0.1022 0.1161; 0.8634 0.1053 0.3724; 0.8878 0.1078 0.6235; 0.8480 0.1215 0.8665; 0.8209 0.3396 0.1762; 0.9303 0.3409 0.4237; 0.8200 0.3440 0.6760; 0.9360 0.3421 0.9319; 0.9005 0.6129 0.1266; 0.8636 0.6086 0.3756; 0.8833 0.6095 0.6251; 0.8671 0.6121 0.8759; 0.8266 0.8457 0.1761; 0.9286 0.8452 0.4226; 0.8187 0.8452 0.6715; 0.9318 0.8585 0.9187"}}, "run_times": ["one phase's search with PET-MAD, and its r²SCAN+rVV10 relaxations in our DFT code, 5 runs (95 atoms): 489 to 1,131 s each on 4 vCPUs (AMD EPYC).", "one phase's search with PET-MAD, and its r²SCAN+rVV10 relaxations in our DFT code, 5 runs (95 atoms): 830 to 1,682 s each on 8 vCPUs (AMD EPYC).", "tighter r²SCAN+rVV10 relaxations of the phases in our DFT code, 6 runs (95 atoms): 51 to 76 s each on 8 vCPUs (AMD EPYC, AMD EPYC 9755, Intel Xeon 6975P-C).", "one phase's r²SCAN+rVV10 relaxations in our DFT code as a clamped film, with starts and steps from PET-MAD, 5 runs (95 atoms): 187 to 1,443 s each on 8 vCPUs (AMD EPYC, AMD EPYC 9755, Intel Xeon, Intel Xeon 6975P-C).", "r²SCAN+rVV10 single points in our DFT code, with a search for lower electronic states and Bader charges (95 atoms): 1,741 s on 8 vCPUs (AMD EPYC 9755).", "the phases, bands and saddle relaxed again in r²SCAN, in our DFT code, with steps from PET-MAD (95 atoms): 1,184 s on 8 vCPUs (AMD EPYC 9755).", "tighter r²SCAN relaxations of the phases in our DFT code (95 atoms): 227 s on 8 vCPUs (AMD EPYC 9755).", "r²SCAN single points in our DFT code, with a search for lower electronic states (95 atoms): 794 s on 8 vCPUs (AMD EPYC 9755).", "the phases, bands and saddle relaxed again in PBEsol, in our DFT code, with steps from PET-MAD (95 atoms): 676 s on 8 vCPUs (AMD EPYC 9755).", "tighter PBEsol relaxations of the phases in our DFT code (95 atoms): 227 s on 8 vCPUs (AMD EPYC 9755).", "PBEsol single points in our DFT code, with a search for lower electronic states (95 atoms): 195 s on 8 vCPUs (AMD EPYC 9755).", "the phases, bands and saddle relaxed again in LDA, in our DFT code, with steps from PET-MAD (95 atoms): 1,020 s on 8 vCPUs (AMD EPYC 9755).", "tighter LDA relaxations of the phases in our DFT code (95 atoms): 200 s on 8 vCPUs (AMD EPYC 9755).", "LDA single points in our DFT code, with a search for lower electronic states (95 atoms): 118 s on 8 vCPUs (AMD EPYC 9755).", "HSE06 single points in our DFT code, with a search for lower electronic states, 2 runs (95 atoms): 12 to 58 s each on one H100."]}